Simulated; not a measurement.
{"formula": "LaTa3O9", "space_group": "P2_1/m", "property": "large polarons", "method": {"name": "r²SCAN, by Fröhlich's model and Feynman's solution of it, from the band masses, the Born charges and the vibrations at Γ", "program": "dft", "known_error": "In our tests on six simple semiconductors and halides, the electrons' coupling lay within 20% of the value that follows from measurements in five (listed by Devreese, arXiv:cond-mat/0004497) and was half of it in CuCl (whose measured phonon we took from memory), and holes, edges of d or f bands and compounds of Pb, Bi or Po weren't tested."}, "notes": ["Spin–orbit coupling is left out. Where an edge is made of the levels of Ta, other than s levels, it can change that carrier's mass severalfold, and the other values change with the mass.", "Masses are in electron masses, at the polar phonons' energy from each band edge, and α is the Fröhlich coupling. The model leaves out short-range forces, which can trap a carrier whatever its α.", "Here k is in the reciprocal vectors of the cell that is given.", "The remaining notes are on the crystal's structure and ground state.", "In a wide-gap oxide of Ti, V, Nb, Ta, Mo or W, the gap in r²SCAN is typically 0 to 15% below the measured edge of absorption, by our tests."], "caution": "Some of these results are doubtful; see the notes after them.", "values": {"electron_frohlich_coupling": null, "electron_polaron_binding_meV": null, "electron_polaron_mass_m_e": null, "hole_frohlich_coupling": null, "hole_polaron_binding_meV": null, "hole_polaron_mass_m_e": null, "mean_longitudinal_polar_phonon_meV": null}, "structure": {"cell": {"a": 5.489, "b": 7.6, "c": 8.212, "beta": 92.32}, "sites": [["La", "2e", 0.0332, 0.25, 0.4348], ["Ta", "2a", 0, 0, 0], ["Ta", "4f", 0.4751, 0.0068, 0.6999], ["O", "2e", 0.0785, 0.25, 0.9875], ["O", "2e", 0.3637, 0.25, 0.6641], ["O", "2e", 0.449, 0.25, 0.3121], ["O", "4f", 0.1595, 0.5504, 0.7888], ["O", "4f", 0.27, 0.535, 0.4682], ["O", "4f", 0.3126, 0.5449, 0.1237]], "relaxed_in": "r²SCAN", "starting_structure": "a calculated one from the Alexandria database"}, "ground_state": {"method": "r²SCAN", "program": "dft", "energy_above_hull_meV_per_atom": 0, "magnetic_order": "none"}, "notes_on_the_results": {"notes": ["A vibration at Γ is imaginary, at 63i cm⁻¹, so the crystal would distort. That vibration's kinetic energy is 88% Ta.", "ε∞ is 4.87. What follows is for the undistorted crystal, and leaves out any vibration that stays imaginary with the long wave's own field. By the others, 1/ε∞ − 1/ε₀, as a mean over directions, is 0.186. The longitudinal polar modes that screen most lie between 37 and 113 meV. One mean stands for them only roughly. Of all this, only ε∞ counts as a value.", "Electrons, at the zone-boundary point k = (0, 0, 0.5): the conductivity mass is 0.84, and α uses ⟨√m⟩² = 0.91. Summed over the polar modes, α is 2.40, and with a mean phonon of 78 meV the length √(ħ/2mω) is 7.3 Å. The polaron is bound by 192 meV, and its mass is 1.4. By direction and band, the masses run from about 0.53 to 1.9 or more, so one mass stands for them only roughly. Another valley at the zone-boundary point k = (0.5, 0, 0), 0.06 eV further from the gap, is left out. None of these numbers for the electrons counts as a value, since the crystal would distort.", "Holes, at a point near k = (0.18, 0.29, −0.15): the conductivity mass is 1.5, and α uses ⟨√m⟩² = 5.9. Summed over the polar modes, α is 6.13, and with a mean phonon of 78 meV the length √(ħ/2mω) is 2.9 Å. The polaron is bound by 534 meV, and its mass is 7.7. By direction and band, the masses run from about 2.9 to 21 or more, so one mass stands for them only roughly. The polaron's binding and mass are unsure, since so strongly coupled a carrier may well trap itself and hop, which a large polaron's model doesn't describe. None of these numbers for the holes counts as a value, since the crystal would distort, and since in some directions their band turns back short of the energy at which its mass is fitted, which can make the conductivity mass several times too light."]}, "run_times": {"this_property": ["r²SCAN DFPT Γ-point phonons, permittivity and Born charges with their ground state (26 atoms, 24 k-points, further k-points of its own for the field's response): 81 s on 16 vCPUs (AMD EPYC).", "r²SCAN single point with band energies, 2 runs (26 atoms, 24 k-points): 21 s (bands at 105 k-points) and 28 s (bands at 393 k-points) on 16 vCPUs (AMD EPYC).", "r²SCAN single point with band energies, 4 runs (26 atoms, 24 k-points): from 12 s (bands at 1 k-point) to 15 s (bands at 5 k-points) on 4 vCPUs (AMD EPYC), summing to 56 s.", "Together these used 38 vCPU-minutes."]}}